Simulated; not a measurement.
{"formula": "Zr5Al3N", "space_group": "P6_3/mcm", "property": "optical response and colour of a metal", "method": {"name": "r²SCAN", "program": "dft", "known_error": "In our tests on 21 metals, its reflectance near 633 nm missed the measured one by 4 percentage points in the median, but by 19 to 28 in copper, TiN and AuAl₂, and in an earlier test by 38 in VN."}, "notes": ["The spectrum is that of independent particles, without local fields or spin–orbit coupling. The free electrons' damping isn't calculated, but taken as 0.1 eV. The transitions between bands are smeared by 0.1 eV, and their lifetimes, which would smooth peaks and dips, are left out.", "A reflectance is a flat surface's at normal incidence, and the colour is that of its mirror reflection in daylight. They and ε are means over polarisations. The film is free-standing and has that mean ε, and the sunlight is AM1.5G. The sphere is far smaller than the wavelength, and a value for a range is a mean over photon energy.", "The lowest plasmon is taken as the first energy at which ε₁ rises through zero with an ε₂ under 2, or under 5 if that zero is sharp. The strongest peak of energy loss can lie far higher. Over 8 eV ε₁ often grazes zero, so the plasmon can be many eV wide, and another zero could have counted. Its energy hasn't been tested against measurement."], "structure": {"cell": {"a": 8.228, "c": 5.644}, "sites": [["Zr", "4d", "1/3", "2/3", 0], ["Zr", "6g", 0.2228, 0, 0.25], ["Al", "6g", 0.597, 0, 0.25], ["N", "2b", 0, 0, 0]], "relaxed_in": "r²SCAN", "starting_structure": "a calculated one from the Materials Project"}, "values": {"unscreened_plasma_energy_of_free_electrons_eV": 2.77, "least_unscreened_plasma_energy_over_polarisations_eV": 1.85, "polarisation_of_plasmon_and_onset": "along c", "lowest_plasmon_eV": 16.19, "interband_onset_eV": null, "reflectance_percent": {"450 nm": 49, "550 nm": 51, "633 nm": 54, "650 nm": 55}, "permittivity_at_633_nm": {"ε1": -1.3, "ε2": 19}, "interband_ε2": {"0.5 eV": 54, "0.75 eV": 37, "1 eV": 28, "1.25 eV": 29, "1.5 eV": 27, "2 eV": 19, "3 eV": 13, "5 eV": 7.5}, "plasmonic_quality_−ε1/ε2_at_633_nm": 0.07, "colour_CIELAB": {"L*": 77, "a*": 1, "b*": 3, "C*": 3}, "sunlight_absorbed_by_an_opaque_piece_percent": 44, "daylight_through_a_10_nm_film_percent": 26, "width_of_hyperbolic_range_eV": 0.0, "absorption_of_a_small_sphere_in_water_um2_per_um3": {"400 to 700 nm": 16, "700 to 1350 nm": 4.7}, "mean_interband_ε2_from_800_to_2500_nm": 33}, "ground_state": {"method": "r²SCAN", "program": "dft", "energy_above_hull_meV_per_atom": 52, "magnetic_order": "none"}, "notes_on_the_results": {"notes": ["The free electrons' plasma energy is 2.77 eV (1.9 across c and 4.0 along c). The plasmon is given for light polarised along c, where the crystal conducts best. That polarisation's ε₁ first rises through zero at 1.16 eV, but with an ε₂ of 29 that is too damped to count as a plasmon. The lowest zero that is sharp, or has little loss, is the plasmon at 16.19 eV.", "Up to 8 eV, the mean ε₂ of the transitions between bands has a local peak of 8.6 at 7.3 eV. For light polarised along c, the ε₂ of the transitions between bands is already over 1 at 0.3 eV, the lowest energy that is looked at, so no onset is given. A clear window, in which it stays under 1 just above the plasmon, is looked for only where the plasmon lies under 5 eV.", "At 633 nm, depending on the polarisation, it reflects 53% across c and 56% along c, a contrast of 3 points.", "The absorption of a small sphere of it in water has no strong, clear peak between 0.5 and 5 eV, but rises to 58 μm² per μm³ by 5 eV. The sphere's plasmon needs ε₁ near −3.5 and a small ε₂.", "From 3.52 eV to 4.51 eV, ε₁ is negative for one polarisation and positive for another, and that is the widest of several such stretches. But to count as hyperbolic it has to be larger in size than ε₂ in both, and no such range is 0.05 eV wide. Within that stretch it comes nearest at 3.88 eV, where ε is 1.3 + 9.3i across c and −2.3 + 8.7i along c."]}, "run_times": {"this_property": ["r²SCAN single point with independent-particle optics (18 atoms, 216 k-points, 147 empty bands): 55 min on 4 vCPUs (AMD EPYC)."]}}